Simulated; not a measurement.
{"formula": "Zn2Pt3O8", "space_group": "C2/m", "property": "elastic stiffness", "method": {"name": "r²SCAN, from the stresses under strains of about 1% with the atoms relaxed, at 0 K", "program": "dft", "known_error": "In our tests of r²SCAN on semiconductors and insulators without moments, the bulk modulus was typically 6% from the measured one (167 crystals), and the shear modulus 4%, mostly too high (57)."}, "notes": ["The constants are the independent ones, in Voigt's notation, with x along a and y in the plane of a and b.", "The values leave out spin–orbit coupling.", "The remaining notes are on the crystal's structure and ground state.", "The gap of an oxide of Zn, Cd, In or tetravalent Sn in r²SCAN is often half the real one."], "values": {"bulk_modulus_GPa": null, "shear_modulus_GPa": null, "young_modulus_GPa": null, "poisson_ratio": null, "elastically_stable": false, "elastic_constants_GPa": {"C11": 154, "C12": 83.2, "C13": 135, "C22": 299, "C23": 119, "C33": 310, "C44": 72.2, "C55": 59.4, "C66": 1.3, "C15": 21.1, "C25": -13.1, "C35": -5.9, "C46": -23.6}, "density_g_per_cm3": 9.32}, "structure": {"cell": {"a": 9.559, "b": 6.022, "c": 5.319, "beta": 100.87}, "sites": [["Zn", "4i", 0.3056, 0, 0.9224], ["Pt", "2a", 0, 0, 0], ["Pt", "4h", 0, 0.2509, 0.5], ["O", "4i", 0.1049, 0, 0.3643], ["O", "4i", 0.3935, 0, 0.6225], ["O", "8j", 0.1224, 0.2273, 0.8569]], "relaxed_in": "r²SCAN", "starting_structure": "a calculated one from the Alexandria database"}, "ground_state": {"method": "r²SCAN", "program": "dft", "energy_above_hull_meV_per_atom": 40, "magnetic_order": "none"}, "notes_on_the_results": {"notes": ["The crystal is mechanically unstable, and has no moduli: a strain in the proportions ε₄ = 0.3, ε₆ = 1 lowers its energy."]}, "run_times": {"this_property": ["r²SCAN relaxation in a fixed cell for the elastic constants, 9 runs (13 atoms, 135 k-points): from 8 s (3 steps) to 18 s (5 steps) on 16 vCPUs (AMD EPYC), summing to 1.8 min."]}}